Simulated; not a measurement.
{"formula": "Hf2SnC", "space_group": "P6_3/mmc", "property": "relaxed structure and ground state", "method": {"name": "RPBE", "program": "dft", "in_general": "The crystal is relaxed with density functional theory in a plane-wave PAW code, using RPBE, a GGA functional, with spin. DFT starts from a learned potential's guess (PET-MAD or PET-OMat) where that lies near the starting structure, and from the starting structure too where the guess goes far. A few collinear magnetic orders are tried wherever a moment survives, and the relaxation keeps the starting symmetry unless such an order lowers it. All this is at 0 K, for perfectly ordered crystals, without zero-point energy, spin–orbit coupling, a Hubbard U or long-range dispersion forces."}, "values": {"volume_Å3_per_atom": 17.9, "density_g_per_cm3": 11.31, "formation_energy_eV_per_atom": -0.704, "band_gap_eV": 0.0, "magnetic_order": "none"}, "structure": {"cell": {"a": 3.359, "c": 14.656}, "sites": [["Hf", "4f", "1/3", "2/3", 0.5844], ["Sn", "2c", "1/3", "2/3", 0.25], ["C", "2a", 0, 0, 0]], "relaxed_in": "RPBE", "starting_structure": "a calculated one from the Materials Project", "before_relaxation": {"space_group": "P6_3/mmc", "cell": {"a": 3.327, "c": 14.416}, "sites": [["Hf", "4f", "1/3", "2/3", 0.5844], ["Sn", "2c", "1/3", "2/3", 0.25], ["C", "2a", 0, 0, 0]]}}, "notes_on_the_results": {"notes": ["Relaxed Hf₂SnC: space group P6_3/mmc, 8 atoms in the primitive cell, 17.90 Å³ per atom, 11.31 g/cm³", "Neighbours: Hf has 3 C at 2.30 Å, 3 Sn at 3.11 Å and 9 Hf (3 at 3.14 and 6 at 3.36 Å). Sn has 6 Hf at 3.11 Å and 6 Sn at 3.36 Å [anticuboctahedron]. C has 6 Hf at 2.30 Å [CHf₆ octahedron, angles 86 to 94°].", "Formation energy: −0.704 eV per atom, from hcp Hf (space group P6_3/mmc), grey Sn (space group Fd-3m) and graphite (space group P6_3/mmc).", "Magnetism: no moments. No lower state came from starting with parallel spins.", "Band gap (RPBE): none, so it is a metal. The density of states at the Fermi level, averaged over about 0.1 eV, is 0.42 per eV per atom."]}, "run_times": {"this_calculation": ["RPBE single point, 5 runs (8 atoms): from 4 s (363 k-points, light settings) to 8 s (900 k-points) on 4 vCPUs (AMD EPYC), summing to 28 s.", "RPBE relaxation (8 atoms, 363 k-points, 6 steps): 7 s on 4 vCPUs (AMD EPYC).", "RPBE relaxation (8 atoms, 900 k-points, 5 steps): 7 s on 16 vCPUs (AMD EPYC).", "RPBE single point with band energies (8 atoms, 432 k-points, bands at 150 k-points): 11 s on 4 vCPUs (AMD EPYC).", "Together these used 4.9 vCPU-minutes."]}}